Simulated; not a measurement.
{"formula": "Ca10Si3O12(SO4)3F2", "space_group": "P-6", "property": "phonon spectrum", "method": {"name": "harmonic phonons by finite displacements in r²SCAN", "program": "Our DFT code for the forces and phonopy 4.13 for the interpolation, with our own scripts for the force constants and sums", "known_error": "In our tests of r²SCAN, 11 of 136 crystals with a measured structure had an imaginary mode, and in 7 crystals whose lowest mode was at 20i to 73i cm⁻¹, VASP's lay within 9 cm⁻¹ of it."}, "notes": ["The force constants are from frozen waves at 4 distinct wavevectors, on a superlattice that is at least 13 Å across.", "The LO–TO splitting is from Born charges and ε∞ found by perturbation theory in our DFT code with r²SCAN.", "The zone's boundary is listed only where a wave doubles the cell.", "The dispersion's lines are in the reciprocal axes of the conventional cell, and run from Γ up to the wave that doubles the primitive cell. A point with * is interpolated, which is least sure for the lowest branches, and can make a real mode imaginary. At ζ = 0 the longitudinal modes have their shift for that direction. A mode with * that lies below the lowest calculated one may be the interpolation's own error. Only the lowest and the highest modes are listed, and … stands for the rest.", "A negative frequency is an imaginary one.", "The remaining notes are on the crystal's structure and ground state.", "The gap in r²SCAN is typically 20 to 30% too narrow, by our tests."], "caution": "Some of these results are doubtful; see the notes after them.", "structure": {"cell": {"a": 9.408, "c": 6.916}, "sites": [["Ca", "2g", 0, 0, 0.2243], ["Ca", "2h", "1/3", "2/3", 0.227], ["Ca", "3j", 0.4224, 0.0857, 0], ["Ca", "3k", 0.4308, 0.3462, 0.5], ["Si", "3j", 0.056, 0.6959, 0], ["S", "3k", 0.0433, 0.3003, 0.5], ["O", "3j", 0.1928, 0.1606, 0], ["O", "3j", 0.197, 0.453, 0], ["O", "3k", 0.074, 0.8677, 0.5], ["O", "3k", 0.1623, 0.4779, 0.5], ["O", "6l", 0.0014, 0.5788, 0.1922], ["O", "6l", 0.3153, 0.0644, 0.3288], ["F", "1e", "2/3", "1/3", 0], ["F", "1f", "2/3", "1/3", 0.5]], "relaxed_in": "r²SCAN", "starting_structure": "a calculated one from the Materials Project"}, "values": {"has_imaginary_modes": true, "most_imaginary_frequency_cm-1": -27, "most_imaginary_at": "Γ", "highest_frequency_cm-1": 1200, "optical_frequencies_at_gamma_cm-1": [-27, -27, 64, 81, 83, 83, 104, 104, 108, 108, 119, 124, 124, 132, 133, 133, 144, 144, 148, 152, 152, 162, 167, 167, 169, 171, 171, 172, 180, 182, 202, 202, 203, 203, 207, 207, 214, 214, 215, 218, 218, 230, 230, 230, 241, 241, 241, 241, 250, 250, 250, 256, 256, 270, 271, 271, 275, 287, 287, 300, 309, 310, 310, 321, 321, 323, 324, 324, 336, 394, 394, 416, 416, 418, 435, 450, 450, 470, 476, 476, 485, 508, 508, 515, 515, 523, 530, 549, 549, 554, 611, 611, 612, 612, 614, 617, 642, 642, 644, 851, 855, 855, 893, 893, 895, 913, 913, 919, 936, 936, 974, 1001, 1002, 1002, 1106, 1106, 1123, 1146, 1146, 1151, 1164, 1164, 1191], "frequencies_at_zone_boundary_cm-1": {"M": [-23, 49, 58, 66, 68, 77, 82, 91, 100, 106, 110, 112, 114, 121, 124, 128, 131, 132, 135, 138, 143, 145, 148, 152, 156, 159, 161, 170, 172, 172, 181, 182, 183, 186, 187, 190, 190, 198, 200, 204, 205, 216, 217, 223, 223, 227, 231, 233, 235, 239, 247, 247, 256, 259, 260, 265, 273, 274, 280, 283, 291, 295, 308, 312, 317, 318, 324, 328, 330, 334, 340, 369, 394, 403, 409, 415, 419, 447, 450, 454, 462, 476, 476, 486, 509, 514, 515, 517, 518, 524, 548, 553, 564, 611, 612, 612, 613, 614, 615, 642, 644, 648, 851, 855, 856, 893, 893, 894, 908, 918, 931, 941, 958, 975, 1000, 1003, 1003, 1110, 1123, 1126, 1146, 1148, 1149, 1166, 1177, 1199], "L": [53, 69, 80, 80, 84, 85, 88, 100, 103, 105, 111, 114, 115, 116, 123, 126, 137, 138, 142, 147, 151, 154, 158, 160, 160, 163, 165, 168, 172, 175, 179, 182, 187, 190, 192, 196, 197, 203, 203, 211, 215, 217, 221, 227, 230, 230, 234, 235, 238, 238, 240, 247, 249, 260, 262, 263, 268, 279, 280, 285, 288, 293, 298, 302, 310, 312, 314, 317, 325, 330, 332, 335, 402, 410, 412, 414, 428, 444, 452, 454, 461, 474, 475, 485, 508, 513, 516, 518, 523, 533, 544, 549, 555, 610, 611, 612, 614, 615, 618, 642, 643, 644, 851, 853, 854, 897, 908, 915, 918, 924, 928, 932, 947, 966, 1000, 1003, 1003, 1107, 1115, 1123, 1154, 1158, 1160, 1165, 1172, 1190], "A": [72, 72, 76, 81, 82, 82, 84, 84, 89, 89, 103, 103, 114, 116, 116, 129, 129, 140, 143, 148, 148, 157, 160, 160, 163, 163, 163, 169, 175, 177, 177, 190, 191, 191, 192, 200, 202, 202, 212, 216, 216, 220, 226, 226, 228, 228, 229, 236, 243, 243, 245, 253, 257, 257, 258, 258, 264, 274, 274, 274, 290, 290, 296, 309, 309, 313, 313, 319, 323, 323, 331, 334, 401, 401, 414, 414, 437, 438, 452, 452, 460, 475, 475, 484, 507, 507, 514, 514, 535, 542, 542, 548, 555, 610, 610, 612, 612, 617, 624, 641, 641, 645, 852, 853, 853, 905, 905, 912, 913, 913, 931, 931, 959, 974, 1001, 1002, 1002, 1104, 1104, 1121, 1156, 1156, 1159, 1159, 1185, 1191]}, "dispersion_cm-1": {"(ζ, 0, 0)": {"ζ = 0": [-27, -27, 0, 0, 0, 64, 81, 83, 91, 104, 104, 108, 110, 119, 124, 124, 132, 133, 133, 144, 144, "…", 1146, 1146, 1151, 1164, 1185, 1192], "ζ = 1/6*": [-28, -14, 26, 27, 46, 68, 82, 89, 92, 100, 103, 109, 111, 122, 122, "…", 1146, 1151, 1164, 1182, 1195], "ζ = 1/4*": [-28, 20, 39, 39, 67, 69, 82, 90, 97, 97, 103, 110, 115, 117, 125, "…", 1147, 1150, 1165, 1180, 1197], "ζ = 1/2": [-23, 49, 58, 66, 68, 77, 82, 91, 100, 106, 110, 112, 115, 121, 123, "…", 1148, 1149, 1166, 1177, 1199]}, "(ζ, ζ, 0)": {"ζ = 0": [-27, -27, 0, 0, 0, 64, 81, 83, 91, 104, 104, 108, 110, 119, 124, 124, 132, 133, 133, 144, 144, "…", 1146, 1146, 1151, 1164, 1185, 1192], "ζ = 1/12*": [-28, -18, 22, 24, 40, 67, 82, 88, 92, 101, 103, 109, 111, 121, 123, "…", 1146, 1151, 1164, 1182, 1194], "ζ = 1/3*": [-14, 57, 57, 69, 80, 82, 83, 84, 88, 100, 110, 111, 121, 121, 123, 130, "…", 1148, 1149, 1165, 1176, 1200], "ζ = 1/2": [-23, 49, 58, 66, 68, 77, 82, 91, 100, 106, 110, 112, 115, 121, 123, "…", 1148, 1149, 1166, 1177, 1199]}, "(0, 0, ζ)": {"ζ = 0": [-27, -27, 0, 0, 0, 64, 83, 83, 87, 104, 104, 108, 108, 119, 124, 124, 132, 133, 133, 144, 144, 148, 152, 152, 163, "…", 1123, 1146, 1146, 1164, 1164, 1190, 1192], "ζ = 1/4*": [36, 36, 52, 52, 69, 82, 83, 83, 88, 101, 101, 105, 105, 120, 125, 125, 133, 133, 139, 145, 145, 154, 157, "…", 1122, 1150, 1150, 1162, 1162, 1188, 1191], "ζ = 1/2": [72, 72, 76, 81, 82, 82, 84, 84, 89, 89, 103, 103, 114, 116, 116, 129, 129, 140, 143, 148, 148, 157, 160, 160, "…", 1121, 1156, 1156, 1159, 1159, 1185, 1191]}}, "density_of_states": {"bin_width_cm-1": 100, "percent_of_modes": [7, 22, 20, 8, 9, 7, 7, 0, 4, 6, 2, 7], "percent_imaginary": 0.2}, "mean_frequency_cm-1": null, "zero_point_energy_meV_per_atom": null, "vibrational_entropy_J_per_K_mol_atoms": null, "isochoric_heat_capacity_J_per_K_mol_atoms": null}, "ground_state": {"method": "r²SCAN", "program": "our DFT code", "energy_above_hull_meV_per_atom": 11, "magnetic_order": "none"}, "notes_on_the_results": {"notes": ["There are imaginary modes at 2 of the 4 wavevectors that were calculated. The lowest calculated mode is 27i cm⁻¹ at Γ. It has 70% of its kinetic energy on O and 26% on Ca. O moves furthest. So the crystal would distort at 0 K, unless zero-point motion prevents it. Heat can make such a structure stable, which harmonic phonons can't show.", "The optical frequencies at Γ are without the shift of the longitudinal modes, which takes none above the highest.", "The sums over the modes don't count as values, since they need every mode to be real. With every imaginary mode, which is 0.2% of all, taken as a real one of the same size, the sums over the zone give a mean frequency of 430 cm⁻¹, a zero-point energy of 79.9 meV per atom, and at 298 K an entropy of 19.1 and a heat capacity of 17.6 J/(K·mol of atoms). The lowest gap in the spectrum runs from 384 to 394 cm⁻¹."]}, "run_times": {"this_property": ["Our DFT code, r²SCAN single point, 214 runs: from 22 s (42 atoms, 48 k-points) to 66 s (84 atoms, 24 k-points) on 16 vCPUs, summing to 2.6 h.", "Our DFT code, r²SCAN DFPT permittivity and Born charges with their ground state (42 atoms, 36 k-points, further k-points of its own for the field's response): 23 s on 16 vCPUs (AMD EPYC).", "phonopy, phonon spectrum and thermal properties from given force constants (42 atoms): 13 s on 4 vCPUs (AMD EPYC).", "phonopy, phonon density of states from given force constants (42 atoms): 6 s on 4 vCPUs (AMD EPYC).", "phonopy, phonon dispersion from given force constants (42 atoms): 2 s on 4 vCPUs (AMD EPYC).", "Together these used 41 vCPU-hours."]}}